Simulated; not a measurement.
{"step": "Ru(dmbd)(CO)* → Ru(dmbd)* + CO*", "abbreviations": {"dmbd": "2,3-dimethylbutadiene, C6H10"}, "face": "RuAl(100)", "about": "Part of a network of reactions for the thermal atomic layer deposition of RuAl on itself. The slab was cut from the crystal at rev-vdW-DF2's lattice (a = 2.993 Å), and is 8.8 Å thick, with its lowest 57% of atoms held and Al outermost. In rev-vdW-DF2 it had the lowest surface energy of 8 endings of 5 low-index faces that aren't polar, each in its smallest cell, at chemical potentials midway between those of the film's equilibria with its two neighbouring solids. In rev-vdW-DF2's tests of this slab with Cl, CO and an adatom, a finer k-mesh than the energies' moved an energy of adsorption by up to 0.02 eV (0.9%), a wider cell (where the site was the same) by 0.02 eV (0.9%), and more held layers by 0.02 eV (1.2%), where the percentages are of those energies' mean size.", "method": "Plane-wave PAW DFT in our DFT code. rev-vdW-DF2 made the structures and vibrations, from starts that learned potentials proposed, and r²SCAN+rVV10, optB88-vdW and RPBE are single points on those structures. optB88-vdW is close kin to rev-vdW-DF2, so their agreement shows little, and RPBE has no dispersion, so it binds large fragments too weakly. A star marks what is adsorbed. Each fragment is alone in its cell on a clean face, where a film that grows is crowded and rough. Energies are electronic, with no zero-point energy unless they say so. The slab is Al48Ru36, with its lowest 48 atoms held, in a cell of 1.07 nm² by 27.5 Å, with a dipole correction. Its k-mesh is 2×2 shifted for structures and 3×3 for energies, which are extrapolated from a Gaussian smearing of 0.2 eV. Each energy had a search for lower electronic states. rev-vdW-DF2's also tested for a magnet, and the other methods have spin only where it found one. Wavenumbers are with the slab held still, so by the reduced mass the stretch of a bond to one of its atoms is too low, by up to about half where that atom is much the lighter. Reactants and products are each at their lowest found, and apart, from runs that aren't among those timed here. Atoms count as bonded within 1.22 times the sum of their covalent radii plus 0.1 Å, and hollows of different stacking aren't told apart.", "search": "The learned potential PET-MAD began 18 scans and 40 guesses with the bonds half made, and refined the lowest, which it also tried at 24 other places. Another learned potential climbed from 32 copies of the lowest tops. DFT tried 4 of the lowest paths, and a lower one may exist. Moves between sites and conformers are taken to be faster than the step. One calculator jumped between all these structures, which is the likely cause of any warning on its trajectory's energy.", "known_errors": ["Against 15 barriers of small molecules on Ru, Rh, Ir and NiAl, derived from measurements (three are those of functionals that match molecular beams, one of them RPBE), the mean absolute error was 0.41 eV (46% of the mean size) in rev-vdW-DF2, 0.50 (55%) in r²SCAN+rVV10, 0.35 (39%) in optB88-vdW and 0.16 (18%) in RPBE. On average rev-vdW-DF2 put the 7 from the gas 0.56 eV (77%) too low, the 5 splittings on the surface 0.29 eV (31%) too low and the 3 recombinations 0.28 eV (22%) too high. In rev-vdW-DF2, 29 differences between them of over 0.2 eV (0.87 on average) were 58% off, and 86% had the right sign. So rev-vdW-DF2 missed our pass mark (0.2 eV and 25%, with differences under 50% off and 85% right in sign). RPBE met it. Trends between faces are barely tested. No measured case had a halogen, a precursor or a large ligand, or was on Mo or a silicide.", "In all 26 whole reactions that were checked against tabulated enthalpies (of metal halides, carbonyls and RuO₄), all four methods put the way from the gaseous precursor to the film too far uphill, by a mean 1.6 to 1.9 eV a molecule (47% to 57% of the mean size). Their spread doesn't show this error, and how it's shared among the steps is unknown.", "A random 162 steps were searched again on PET-MAD alone, about three times as hard and from another seed. In rev-vdW-DF2 its top was over 0.1 eV lower (about 14% of a typical barrier) in 24, and that much higher in 11. Only 10 of the lower ones were converged saddles that lead to the products, and those were at most 0.5 eV lower.", "As a test of the program alone, VASP made r²SCAN+rVV10 single points on the same structures for 1099 steps of smaller fragments without spin. Its barriers differed from our DFT code's by a mean 0.004 eV (0.6% of their mean size), and by at most 0.03."], "outcome": "The top is a saddle that was converged on DFT's forces, with a negative curvature along its mode. DFT relaxations from its two sides gave the structures before and after it. Those could stop at 0.05 eV/Å, so either may be a shelf and no true minimum.", "top_above_the_reactants_eV": {"rev-vdW-DF2": 1.93, "r²SCAN+rVV10": 2.1, "optB88-vdW": 1.88, "RPBE": 2.02, "range": "0.22 eV, 11% of their mean size (0.22 eV without RPBE)"}, "reaction_energy_eV": {"rev-vdW-DF2": 1.59, "r²SCAN+rVV10": 1.78, "optB88-vdW": 1.48, "RPBE": 1.46, "range": "0.32 eV, 20% of their mean size (0.30 eV without RPBE)", "signs": "agree"}, "rates": {"about": "By transition-state theory, at kT/h over the highest in free energy of the top and the two sides, with no tunnelling, diffusion or count of equivalent paths. Where two fragments meet, a constant is per site, and is to be multiplied by both coverages. The adsorbate's atoms vibrate harmonically on a rigid slab, with imaginary modes and those under 50 cm⁻¹ raised to that, which understates the entropy of what is loosely bound.", "°C": [200, 300, 400], "forward": {"rev-vdW-DF2_zero_point_change_to_the_top_eV": -0.03, "rev-vdW-DF2_prefactor_over_the_top_at_300_°C_per_s": "9.4e+12", "log10_rate_constant_per_s": {"rev-vdW-DF2": [-7.3, -3.8, -1.2], "r²SCAN+rVV10": [-9.2, -5.3, -2.5], "optB88-vdW": [-6.8, -3.3, -0.9], "RPBE": [-8.3, -4.5, -1.9], "range": [2.4, 2.0, 1.6], "range_without_RPBE": [2.4, 2.0, 1.6]}}, "backward": {"rev-vdW-DF2_zero_point_change_to_the_top_eV": 0.01, "rev-vdW-DF2_prefactor_over_the_top_at_300_°C_per_s": "3.4e+11", "log10_rate_constant_per_s": {"rev-vdW-DF2": [7.8, 8.5, 8.9], "r²SCAN+rVV10": [8.0, 8.6, 9.0], "optB88-vdW": [7.2, 7.9, 8.5], "RPBE": [5.6, 6.6, 7.3], "range": [2.4, 2.0, 1.7], "range_without_RPBE": [0.8, 0.7, 0.5]}}}, "in_rev-vdW-DF2": {"apart": {"Ru(dmbd)(CO)*": "Ru to 4 Al and 1 Ru; C to 1 Al (×2)", "Ru(dmbd)*": "Ru to 4 Al and 1 Ru", "CO*": "C to 1 Al"}, "along_the_path": {"before": {"eV_against_the_top_on_the_structures_mesh": -1.89, "parting_Ru1–C18_Å": 1.85, "bonded": "Ru to 4 Al and 1 Ru; C to 1 Al (×2)"}, "top": {"eV_against_the_top_on_the_structures_mesh": 0.0, "parting_Ru1–C18_Å": 2.7, "bonded": "Ru to 4 Al and 1 Ru; C to 1 Ru"}, "after": {"eV_against_the_top_on_the_structures_mesh": -0.08, "parting_Ru1–C18_Å": 3.53, "bonded": "Ru to 4 Al and 1 Ru; C to 2 Al and 1 Ru"}}, "at_the_top": {"bonds_to_the_slab_Å": {"Ru1–Al(s)": [2.47, 2.47, 2.53, 2.54], "Ru1–Ru(s)": [2.86], "C18–Ru(s)": [1.89]}, "own_bonds_Å": {"Ru1–C2": 2.26, "Ru1–C5": 2.18, "C2–C5": 1.44, "C5–C6": 1.5, "Ru1–C10": 2.18, "C5–C10": 1.44, "Ru1–C11": 2.27, "C10–C11": 1.44, "C10–C14": 1.5, "C18–O19": 1.2}, "bader_charge_e": -2.41, "bader_charges_e": {"Ru1": -1.29, "C2": -0.21, "C5": -0.07, "C6": 0.04, "C10": -0.08, "C11": -0.25, "C14": 0.04, "C18": 0.53, "O19": -1.16}, "work_function_eV": {"clean": 3.36, "with_it": 3.73}, "d_band_centre_of_the_bonded_atoms_when_clean_eV": -1.24, "largest_move_of_a_slab_atom_Å": 0.75, "wavenumbers_cm-1": "89i 33 58 62 83 113 133 141 176 181 205 215 290 312 337 359 403 427 429 434 463 481 571 700 757 781 889 908 916 979 982 1005 1014 1018 1168 1241 1315 1359 1364 1384 1420 1423 1444 1445 1450 1454 1728 2922 2923 2957 2969 2981 2985 3024 3032 3040 3044", "structure_Å": "Ru1 0.00 0.00 1.49; C2 0.43 -1.75 2.86; H3 1.37 -2.30 2.85; H4 -0.45 -2.40 2.91; C5 0.43 -0.50 3.58; C6 1.63 -0.07 4.37; H7 1.80 1.01 4.33; H8 1.51 -0.35 5.43; H9 2.54 -0.58 4.00; C10 -0.78 0.28 3.51; C11 -1.87 -0.28 2.74; H12 -2.77 0.35 2.68; H13 -2.11 -1.34 2.85; C14 -0.93 1.59 4.23; H15 -1.75 2.18 3.78; H16 -1.19 1.42 5.29; H17 -0.02 2.20 4.20; C18 1.50 2.25 1.37; O19 1.72 2.60 2.49; Ru(s) -0.05 -0.08 -1.36; Al(s) 0.32 -2.11 0.12; Al(s) -0.85 1.92 0.19; Al(s) 2.10 -0.05 0.21; Al(s) -2.06 -0.52 0.13; Ru(s) 1.52 2.27 -0.52"}}, "run_times": ["a search for a fragment's poses with the learned potential PET-MAD (103 atoms): 1,207 s on 16 vCPUs (AMD EPYC).", "a search for a step's saddles with the learned potential PET-MAD (103 atoms): 1,723 s on 16 vCPUs (AMD EPYC).", "rev-vdW-DF2 search for a saddle and its ends in our DFT code, with the learned potential PET-MAD choosing the steps, 2 runs (103 atoms): 741 to 1,255 s each on 16 vCPUs (AMD EPYC).", "rev-vdW-DF2 relaxation of a slab in our DFT code (84 atoms): 28 s on 16 vCPUs (AMD EPYC).", "rev-vdW-DF2 single point on a slab in our DFT code, with a search for lower electronic states, 3 runs (84 to 103 atoms): 16 to 366 s each on 16 vCPUs (AMD EPYC, Intel Xeon).", "r²SCAN+rVV10 single point on a slab in our DFT code, with a search for lower electronic states, 2 runs (84 to 103 atoms): 105 to 193 s each on 16 vCPUs (AMD EPYC).", "optB88-vdW single point on a slab in our DFT code, with a search for lower electronic states, 2 runs (84 to 103 atoms): 30 to 69 s each on 16 vCPUs (AMD EPYC).", "RPBE single point on a slab in our DFT code, with a search for lower electronic states, 2 runs (84 to 103 atoms): 25 to 47 s each on 16 vCPUs (AMD EPYC).", "searches for saddles and their ends with a learned potential, and not DFT (103 atoms): 18 s on one shared H100.", "rev-vdW-DF2 force constants of an adsorbate by finite differences in our DFT code, 4 runs (103 atoms): 435 to 706 s each on 16 vCPUs (AMD EPYC)."]}